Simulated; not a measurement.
{"formula": "Cs2Co3S4", "space_group": "P6_3/mmc", "property": "Bader charges", "method": {"name": "r²SCAN, with Bader's analysis of the density", "program": "our DFT code", "known_error": "In our tests on over 100 crystals, our DFT code's and VASP's mean charges of an element differed by 0.01 e in the median, and by about 0.3 e at most, in perchlorates, where our DFT code's match a calculation with all the electrons."}, "notes": ["A Bader charge is not an oxidation state: in a salt it's usually smaller, and in an alloy it also counts how the atoms share the space.", "Our own script averages the atoms' charges, and gives any maximum of the density on a bond between two like atoms of a non-metal or metalloid to those atoms.", "The remaining notes are on the crystal's structure and ground state.", "r²SCAN can choose the wrong magnetic order, or give one to a crystal that really has none."], "caution": "The crystal's structure or ground state is in some doubt; see the notes after the results.", "values": {"mean_charges_e": {"Cs": 0.8, "Co": 0.58, "S": -0.84}, "mean_basin_volumes_Å3": {"Cs": 37.8, "Co": 13.7, "S": 26.2}}, "structure": {"cell": {"a": 5.736, "c": 15.646}, "sites": [["Cs", "4f", "1/3", "2/3", 0.0875], ["Co", "6h", 0.8336, 0.6672, 0.25], ["S", "4e", 0, 0, 0.1572], ["S", "4f", "1/3", "2/3", 0.6572]], "relaxed_in": "r²SCAN", "starting_structure": "a guess, made by putting other elements into another crystal's structure, and relaxing or resizing it with learned potentials"}, "ground_state": {"method": "r²SCAN", "program": "our DFT code", "energy_above_hull_meV_per_atom": 26, "magnetic_order": "antiferromagnetic", "kind_of_order_is_decided_in_this_method": false}, "notes_on_the_results": {"notes": ["The remaining notes are on the crystal's structure and ground state.", "The crystal lies 26 meV per atom above another structure of this formula, a measured one (COD 1539884) in space group Ibam.", "The magnetic order is undecided, since the lowest states are too close to rank with confidence.", "The gap depends on the order: in r²SCAN and on the same k-points, another state, with a net moment of 3.0 μB per formula unit, has a gap that is 0.06 eV narrower.", "Without a U, the gap in r²SCAN of a compound with moments on an open d shell can be several times too narrow."]}, "run_times": {"this_property": ["Our DFT code, r²SCAN single point with Bader charges (18 atoms, 147 k-points, spin-polarised): 29 s on 16 vCPUs (AMD EPYC)."]}}